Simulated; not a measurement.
{"formula": "C12H8FN3", "space_group": "P-1", "property": "effective masses", "method": {"name": "r²SCAN+rVV10 without spin–orbit coupling or phonons, as the bare bands' conductivity masses, averaged over each edge's carriers at 300 K", "program": "The DFT code and BoltzTraP2 26.3.1"}, "notes": ["A carrier's mass is the harmonic mean over directions.", "The distance to the next band is the least at one k-point, among the states within 0.1 eV of the edge.", "A density-of-states mass gives the effective density of states at 300 K, and can lie under the conductivity mass where a band isn't parabolic.", "Coordinates of k are in the reciprocal axes of the conventional cell.", "The remaining notes are on the crystal's structure and ground state.", "In a crystal of molecules, the gap in r²SCAN+rVV10 was typically 35 to 45% narrower than by G₀W₀ in our tests."], "structure": {"cell": {"a": 6.677, "b": 6.936, "c": 11.072, "alpha": 79, "beta": 82.51, "gamma": 63.79}, "sites": [["C", "2i", 0.0234, 0.2056, 0.1298], ["C", "2i", 0.0248, 0.1979, 0.3813], ["C", "2i", 0.0801, 0.2164, 0.0041], ["C", "2i", 0.1447, 0.8293, 0.6689], ["C", "2i", 0.1486, 0.8258, 0.7931], ["C", "2i", 0.1948, 0.2276, 0.3086], ["C", "2i", 0.1947, 0.2325, 0.1808], ["C", "2i", 0.3209, 0.6661, 0.2441], ["C", "2i", 0.3833, 0.2753, 0.8746], ["C", "2i", 0.4001, 0.2895, 0.6703], ["C", "2i", 0.4084, 0.6756, 0.3485], ["C", "2i", 0.4272, 0.689, 0.1294], ["H", "2i", 0.0081, 0.2024, 0.9266], ["H", "2i", 0.0214, 0.193, 0.48], ["H", "2i", 0.1707, 0.6402, 0.2524], ["H", "2i", 0.2738, 0.8549, 0.607], ["H", "2i", 0.2802, 0.8451, 0.8301], ["H", "2i", 0.3251, 0.2458, 0.3475], ["H", "2i", 0.3336, 0.6575, 0.44], ["H", "2i", 0.3696, 0.6769, 0.0457], ["N", "2i", 0.2683, 0.2487, 0.9881], ["N", "2i", 0.2957, 0.2645, 0.776], ["N", "2i", 0.3434, 0.259, 0.0931], ["F", "2i", 0.3095, 0.2785, 0.5716]], "relaxed_in": "r²SCAN+rVV10", "starting_structure": "a measured one from the Crystallography Open Database"}, "values": {"electron_mass_mₑ": 3.1, "electron_masses_by_direction_mₑ": {"at 4° from [01−1]": 1.7, "at 14° from [1−10]": 3.1, "at 18° from [111]": 16}, "electron_density_of_states_mass_mₑ": 3.6, "effective_density_of_conduction_states_at_300_K_per_cm3": 1.7e+20, "conduction_bottom_at": "zone-boundary point k = (0, 0, 0.5)", "distance_to_the_next_conduction_band_eV": 0.15, "hole_mass_mₑ": 13, "hole_masses_by_direction_mₑ": {"at 7° from the normal to the ac plane": 7.5, "at 29° from [11−1]": 17, "at 8° from [101]": 30}, "hole_density_of_states_mass_mₑ": 10, "effective_density_of_valence_states_at_300_K_per_cm3": 8.4e+20, "valence_top_at": "near k = (0.22, 0.06, 0.25)", "distance_to_the_next_valence_band_eV": 0.01}, "ground_state": {"method": "r²SCAN+rVV10", "program": "dft", "energy_above_hull_meV_per_atom": 285, "magnetic_order": "none"}, "notes_on_the_results": {"on_the_method": {"known_error": "We have no test on crystals of molecules or on bands as narrow as its electrons' and holes', whose masses depend strongly on the functional, and whose real carriers often hop as small polarons."}}, "run_times": {"this_property": ["r²SCAN+rVV10 single point with band energies, 6 runs (48 atoms, 24 k-points): from 10 s (bands at 1 k-point) to 50 s (bands at 302 k-points) on 16 vCPUs (Intel Xeon), summing to 3.2 min.", "BoltzTraP2, band interpolation and Boltzmann transport (48 atoms, 5 bands, 395 irreducible k-points): 6 s on 4 vCPUs (AMD EPYC).", "Together these used 52 vCPU-minutes."]}}